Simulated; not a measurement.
{"material": "amorphous Al₅₉La₂₇Hf₇Si₇ oxynitride with 33% N", "family": "amorphous high-κ oxides", "design": {"base": "Al", "second": "Hf", "second_percent": 7, "third": "La", "third_percent": 27, "fourth": "Si", "fourth_percent": 7, "nitrogen": 33}, "nominal_atomic_percent": {"Al": 25.13, "Hf": 2.98, "La": 11.5, "N": 18.94, "O": 38.46, "Si": 2.98}, "method": "One cell of this glass, which learned potentials quenched from the melt and DFT then relaxed. One cell's values scatter about the glass's. Springs kept the hot anions from pairing. So fast a quench leaves more disorder than a real glass has, and the composition may really crystallise or unmix. VASP then calculated the cells in r²SCAN+rVV10 at one k-point, without spin. A cell counts as relaxed if no force is over 0.15 eV/Å. A learned potential proposes how the ions follow a strain or a field, and directions in which it slides are pinned. That can leave one cell's modulus a fifth too high. The moduli are Voigt's averages, an upper bound. Neighbours are counted within 1.32 times the cation's usual distance to its three nearest anions, and their means are over the cations. The mean bond length averages each kind of bond's median. The formation energy is from the elements' crystals and molecules, whose runs had their own cutoff and k-meshes, with no correction. The electrons' responses are plain r²SCAN's. The spectrum is of independent electrons on a finer mesh, with the empty bands raised by HSE06's shift. Tauc's line is fitted where α is 30,000 to 200,000 per cm, and no gap is given where it ends well below the cells' lowest transitions. The index is at 633 nm, from ε∞ in a finite field, with that spectrum's dispersion.", "check_against_measurements": {"summary": "Against measurements on dense films and bulk glasses of oxides and oxynitrides, this method's mean error, and its root-mean-square error in a change, were: density 1% low and 5% (45 cases); Young's modulus 18% low and 21% (29 cases); index 1% high and 3% (34 cases); dielectric constant κ 3% low and 37% (76 cases); Tauc gap 13% low and 23% (31 cases, and 1 with no value). Over amorphous materials of all sorts, they were 1% high and 2% for 50 bond lengths, and 1% high and 13% for 53 coordination numbers. No formation energy or thermal conductivity was compared.", "properties": {"density": {"bar": "met", "least_change_taken_as_resolved": "12%"}, "Young's modulus": {"bar": "missed, with an error in a change of 21% (23% among films), against a bar of 11% and 64% for predicting no change", "least_change_taken_as_resolved": "26%"}, "refractive index": {"bar": "missed, with an error in a change of 4.1% among films, against a bar of 3.5% and 19% for predicting no change", "least_change_taken_as_resolved": "7%"}, "dielectric constant κ": {"bar": "missed, with an error in a change of 37% (45% among films), against a bar of 15% and 90% for predicting no change", "least_change_taken_as_resolved": "57%"}, "Tauc gap": {"bar": "missed, with an error in a change of 23%, against a bar of 9% and 39% for predicting no change", "least_change_taken_as_resolved": "26%"}, "mean bond length": {"bar": "missed, with an error in a change of 2.7% among films, against a bar of 2% and 22% for predicting no change", "least_change_taken_as_resolved": "4%"}, "mean coordination number": {"bar": "missed, with an error in a change of 13% (15% among films), against a bar of 10% and 69% for predicting no change", "least_change_taken_as_resolved": "17%"}}}, "atoms_in_the_cell": {"Al": 26, "Hf": 3, "La": 11, "N": 19, "O": 39, "Si": 3}, "density_g_per_cm3": 4.725, "youngs_modulus_gpa": 126.825, "mean_coordination": 5.023, "mean_bond_length_angstrom": 2.123, "formation_energy_ev_per_atom": -2.7, "static_dielectric_constant": 15.446, "refractive_index": 1.998, "tauc_gap_ev": 4.174, "bulk_modulus_gpa": 104.245, "shear_modulus_gpa": 48.883, "electronic_dielectric_constant": 3.862, "hse06_gap_between_levels_at_gamma_ev": 3.917, "failures": [], "structure_from_the_learned_potential": {"cubic_cell_side_angstrom": 10.991, "positions_angstrom": {"Al": [[4.239, 1.581, 5.319], [0.428, 8.026, 5.232], [8.464, 10.39, 10.534], [1.275, 2.633, 4.928], [3.781, 2.565, 0.439], [9.844, 7.436, 0.474], [2.841, 3.537, 7.164], [10.045, 2.13, 10.844], [5.521, 1.761, 2.748], [3.638, 0.412, 8.581], [0.353, 5.056, 6.174], [8.261, 1.318, 1.788], [6.336, 4.592, 4.377], [2.069, 10.7, 5.722], [3.618, 3.709, 3.213], [5.279, 10.323, 4.472], [1.763, 5.885, 8.675], [3.606, 8.286, 9.149], [7.671, 1.85, 4.658], [1.693, 9.428, 8.058], [7.028, 9.576, 2.287], [0.259, 5.033, 0.324], [8.555, 4.226, 6.448], [1.136, 2.782, 2.09], [2.783, 0.295, 2.814], [1.342, 5.643, 3.357]], "Hf": [[9.606, 4.308, 3.396], [8.516, 4.443, 9.266], [6.853, 7.79, 10.383]], "La": [[4.703, 10.482, 0.356], [6.81, 4.146, 1.027], [6.956, 1.467, 7.801], [3.539, 6.773, 5.604], [10.541, 1.207, 7.541], [5.66, 5.496, 8.057], [3.722, 5.992, 0.97], [0.783, 10.582, 10.796], [9.71, 7.749, 8.189], [7.63, 7.346, 5.419], [10.017, 10.959, 3.835]], "N": [[8.701, 3.316, 10.869], [0.719, 3.73, 3.563], [1.152, 3.365, 6.564], [3.994, 1.248, 1.823], [5.403, 3.581, 3.133], [5.892, 1.132, 4.548], [2.881, 9.9, 9.566], [1.135, 6.38, 5.051], [7.585, 8.197, 3.298], [6.949, 9.645, 0.407], [9.747, 4.797, 5.293], [5.307, 10.728, 8.153], [7.696, 5.378, 3.259], [6.951, 8.266, 8.327], [8.778, 2.409, 3.219], [3.455, 10.906, 4.609], [5.663, 5.822, 5.57], [9.519, 0.522, 0.684], [3.204, 5.209, 7.709]], "O": [[7.952, 10.927, 2.927], [2.349, 9.767, 1.858], [2.055, 7.169, 2.383], [3.044, 2.615, 4.488], [5.919, 9.279, 5.811], [2.254, 0.165, 7.417], [8.718, 0.919, 5.746], [10.111, 6.038, 10.354], [6.729, 3.571, 8.69], [0.794, 0.874, 5.227], [0.231, 1.529, 9.668], [3.155, 5.347, 3.492], [3.691, 1.531, 9.997], [4.678, 4.044, 0.084], [8.302, 6.958, 1.07], [9.148, 3.147, 7.738], [0.213, 5.82, 7.797], [8.17, 5.672, 7.43], [6.601, 1.669, 1.337], [0.225, 3.263, 0.681], [7.152, 5.801, 10.013], [1.182, 1.062, 2.462], [9.174, 8.67, 10.315], [8.475, 0.299, 9.003], [4.398, 8.158, 7.564], [1.595, 9.042, 6.215], [0.575, 8.987, 3.691], [0.157, 8.487, 1.113], [4.045, 2.233, 6.972], [1.753, 5.456, 10.438], [0.08, 9.791, 8.576], [5.92, 6.629, 1.56], [10.916, 5.664, 2.002], [2.012, 7.658, 8.636], [7.233, 3.395, 5.545], [5.35, 9.875, 2.769], [2.697, 3.507, 1.615], [4.725, 7.641, 10.323], [9.85, 8.349, 5.914]], "Si": [[1.304, 8.564, 2.283], [5.734, 9.209, 7.519], [7.35, 6.812, 2.407]]}}, "structure_relaxed_by_dft": {"cubic_cell_side_angstrom": 10.954, "positions_angstrom": {"Al": [[4.195, 1.541, 5.288], [0.476, 7.951, 5.222], [8.451, 10.397, 10.485], [1.204, 2.543, 4.865], [3.791, 2.583, 0.407], [9.845, 7.447, 0.475], [2.789, 3.469, 7.16], [10.018, 2.17, 10.776], [5.545, 1.758, 2.709], [3.61, 0.457, 8.487], [0.332, 4.987, 6.181], [8.318, 1.309, 1.833], [6.299, 4.565, 4.365], [2.001, 10.631, 5.65], [3.603, 3.68, 3.212], [5.243, 10.262, 4.454], [1.734, 5.864, 8.665], [3.578, 8.254, 9.117], [7.615, 1.861, 4.638], [1.674, 9.42, 8.045], [7.007, 9.556, 2.278], [0.249, 5.038, 0.317], [8.496, 4.2, 6.438], [1.151, 2.769, 2.026], [2.811, 0.284, 2.759], [1.33, 5.591, 3.341]], "Hf": [[9.565, 4.32, 3.386], [8.563, 4.514, 9.219], [6.851, 7.764, 10.396]], "La": [[4.716, 10.47, 0.288], [6.847, 4.146, 1.053], [6.901, 1.488, 7.776], [3.51, 6.712, 5.605], [10.526, 1.23, 7.522], [5.607, 5.484, 8.111], [3.738, 5.963, 0.982], [0.836, 10.653, 10.841], [9.684, 7.79, 8.185], [7.546, 7.248, 5.468], [9.627, 10.37, 4.254]], "N": [[8.734, 3.414, 10.833], [0.702, 3.691, 3.518], [1.113, 3.281, 6.52], [4.04, 1.243, 1.774], [5.388, 3.57, 3.113], [5.848, 1.115, 4.517], [2.875, 9.89, 9.502], [1.111, 6.295, 5.049], [7.709, 8.252, 3.332], [6.947, 9.637, 0.415], [9.693, 4.779, 5.288], [5.285, 10.679, 8.136], [7.641, 5.416, 3.285], [6.948, 8.21, 8.288], [8.638, 2.509, 3.208], [3.425, 10.845, 4.571], [5.633, 5.798, 5.571], [9.498, 0.568, 0.63], [3.159, 5.152, 7.687]], "O": [[7.921, 10.913, 2.939], [2.415, 9.687, 1.839], [2.041, 7.1, 2.35], [3.002, 2.571, 4.46], [5.913, 9.236, 5.794], [2.198, 0.174, 7.347], [8.561, 0.872, 5.795], [10.099, 6.078, 10.286], [6.743, 3.609, 8.638], [0.686, 0.775, 5.119], [0.258, 1.579, 9.613], [3.143, 5.314, 3.504], [3.647, 1.568, 9.92], [4.715, 4.054, 0.052], [8.321, 6.954, 1.09], [9.144, 3.161, 7.723], [0.173, 5.768, 7.794], [8.14, 5.676, 7.395], [6.654, 1.671, 1.313], [0.253, 3.282, 0.636], [7.165, 5.792, 10.01], [1.281, 1.047, 2.233], [9.119, 8.65, 10.281], [8.431, 0.315, 8.944], [4.38, 8.12, 7.541], [1.59, 8.974, 6.21], [0.637, 8.913, 3.694], [0.172, 8.506, 1.107], [3.999, 2.154, 6.968], [1.761, 5.477, 10.43], [0.046, 9.775, 8.534], [5.951, 6.754, 1.562], [10.848, 5.658, 1.99], [1.979, 7.632, 8.613], [7.174, 3.38, 5.553], [5.334, 9.77, 2.773], [2.728, 3.514, 1.598], [4.719, 7.582, 10.26], [9.827, 8.43, 5.805]], "Si": [[1.336, 8.524, 2.265], [5.725, 9.162, 7.507], [7.382, 6.863, 2.438]]}}, "run_times": ["melt and quench on the learned potential PET-MAD-S 1.6 (with VASP's single points, to correct its pressure), 6 runs (101 to 103 atoms): 3,400 to 6,140 s each on 4 vCPUs (AMD EPYC, Intel Xeon).", "r²SCAN+rVV10 relaxation in VASP, 6 runs (101 to 103 atoms): 434 to 728 s each on 16 vCPUs (AMD EPYC, Intel Xeon).", "r²SCAN response to a field in VASP, 4 runs (101 to 103 atoms): 1,318 to 2,484 s each on 16 vCPUs (AMD EPYC, Intel Xeon).", "r²SCAN+rVV10 force constants in VASP, 4 runs (101 to 103 atoms): 713 to 989 s each on 16 vCPUs (AMD EPYC, Intel Xeon).", "r²SCAN+rVV10 elastic constants in VASP, 6 runs (101 to 103 atoms): 1,029 to 1,833 s each on 16 vCPUs (AMD EPYC, Intel Xeon).", "HSE06 levels in VASP, 4 runs (101 to 103 atoms): 242 to 329 s each on 16 vCPUs (AMD EPYC, Intel Xeon).", "r²SCAN optical spectrum in VASP, 4 runs (101 to 103 atoms): 476 to 757 s each on 16 vCPUs (AMD EPYC, Intel Xeon).", "r²SCAN response to a field in VASP (again, by damped steps, as the Born charges had missed their sum rule) (101 atoms): 3,376 s on 16 vCPUs (AMD EPYC)."]}